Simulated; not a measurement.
{"formula": "C11H8O3", "space_group": "P-1", "property": "orbital make-up of the electronic states", "method": {"name": "r²SCAN+rVV10, with Löwdin's projections of the states", "program": "our DFT code", "known_error": "In our tests on 61 crystals, our DFT code and VASP agreed within 0.05 eV on a centre and 1 point on a share nine times in ten, but another choice of orbitals often changes a share by 10 to 60% of itself, and typically moves a centre by 0.1 eV, or by 0.3 for an early metal's d and 0.7 for a metal's p."}, "notes": ["Our DFT code projects the states on free atoms' orbitals, made orthogonal by Löwdin's method, and our own script averages over energy, so counts and shares are approximate.", "A shell's centre is the mean energy of the middle 80% of its filled states, over all its element's atoms, and its marks are the means around their 10% and 90% points. Its count includes its share of the bonds, so a formally empty shell has one too.", "Energies are from the valence-band top, and states are counted down to −12 eV. A shell may have gaps between its marks, so its centre is a mean and needn't be a level. Weight in a distant band can pull a mark far out, and the centre too.", "The shares of the highest filled and the lowest empty state are means over any states that are degenerate with them. Those within 0.3 eV can differ, since a flatter band nearby can outweigh that state.", "The rest of the states lies in shells that aren't named, such as most elements' outer s, or in no orbital, as between the atoms.", "The remaining notes are on the crystal's structure and ground state.", "In a crystal of molecules, the gap in r²SCAN+rVV10 was typically 35 to 45% narrower than by G₀W₀ in our tests."], "caution": "Some of these results are doubtful; see the notes after them.", "values": {"filled_shells": {"C 2p": {"electrons_per_atom": 2.7, "centre_eV": -4.95, "lower_mark_eV": -9.7, "upper_mark_eV": -0.9}, "H 1s": {"electrons_per_atom": 0.7, "centre_eV": -5.44, "lower_mark_eV": -10.3, "upper_mark_eV": -2.3}, "O 2p": {"electrons_per_atom": 4.4, "centre_eV": -3.79, "lower_mark_eV": -7.6, "upper_mark_eV": -0.3}}, "shares_within_0.3_eV_of_the_valence_band_top_percent": {"O 2p": 56, "C 2p": 37, "H 1s": 5, "the rest": 2}, "shares_within_0.3_eV_of_the_conduction_band_bottom_percent": {"C 2p": 74, "O 2p": 22, "H 1s": 1, "the rest": 4}, "shares_of_the_highest_filled_state_percent": {"O 2p": 68, "C 2p": 25, "H 1s": 5, "the rest": 3}, "shares_of_the_lowest_empty_state_percent": {"C 2p": 72, "O 2p": 24, "H 1s": 1, "the rest": 4}}, "structure": {"cell": {"a": 6.612, "b": 6.738, "c": 10.07, "alpha": 72.6, "beta": 85.02, "gamma": 68.63}, "sites": [["C", "2i", 0.0205, 0.1905, 0.3445], ["C", "2i", 0.0656, 0.7439, 0.9341], ["C", "2i", 0.0733, 0.2989, 0.6844], ["C", "2i", 0.0872, 0.2664, 0.8342], ["C", "2i", 0.1048, 0.7159, 0.0811], ["C", "2i", 0.1445, 0.2039, 0.1141], ["C", "2i", 0.1903, 0.1672, 0.253], ["C", "2i", 0.1946, 0.7518, 0.6998], ["C", "2i", 0.234, 0.7217, 0.8389], ["C", "2i", 0.2825, 0.2246, 0.8919], ["C", "2i", 0.3756, 0.724, 0.5989], ["H", "2i", 0.055, 0.17, 0.452], ["H", "2i", 0.093, 0.6511, 0.357], ["H", "2i", 0.3559, 0.1242, 0.287], ["H", "2i", 0.4028, 0.8811, 0.5528], ["H", "2i", 0.3976, 0.6754, 0.8781], ["H", "2i", 0.339, 0.6731, 0.5135], ["H", "2i", 0.4284, 0.2174, 0.8327], ["H", "2i", 0.473, 0.3996, 0.3496], ["O", "2i", 0.2292, 0.2744, 0.6085], ["O", "2i", 0.285, 0.6822, 0.1273], ["O", "2i", 0.3165, 0.1901, 0.0259]], "relaxed_in": "r²SCAN+rVV10", "starting_structure": "a measured one from the Crystallography Open Database"}, "ground_state": {"method": "r²SCAN+rVV10", "program": "our DFT code", "energy_above_hull_meV_per_atom": 250, "magnetic_order": "none"}, "notes_on_the_results": {"notes": ["What a shell has below the lowest energy that is counted, as in the 2s bands of N, O and F, is left out, so its count can be short. That limit may run through a band here, so the marks and centres of H 1s may depend on it.", "The remaining notes are on the crystal's structure and ground state.", "Its volume ends 9% smaller than in the measured structure from which it began. The calculation leaves out thermal and zero-point expansion."]}, "run_times": {"this_property": ["Our DFT code, r²SCAN+rVV10 single point with density of states (44 atoms, 48 k-points, 486-point k-mesh for the density of states): 92 s on 16 vCPUs (Intel Xeon)."]}}